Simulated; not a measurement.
{"formula": "Ge3TeSe2", "space_group": "P3m1", "property": "Seebeck coefficient against doping and temperature", "of": {"carriers": "holes"}, "method": {"name": "Boltzmann equation at a constant relaxation time, on r²SCAN's bands with spin–orbit coupling and without rVV10", "program": "The DFT code and BoltzTraP2 26.3.1", "known_error": "In our tests on 18 doped crystals with gaps under 1 eV in r²SCAN, it missed 76 measured coefficients by 24 μV/K in the median, and nine in ten by under 100. Our checks add no k-points between the lines that a note describes, so a value can occasionally be off by several times what they show, above all where many bands cross near an edge, as in a supercell."}, "notes": ["The undoped values hang on the gap, and the coefficient above all on the assumption that electrons and holes have the same relaxation time. At 300 K they hold only for a perfect crystal, since a real one's defects can outnumber so few carriers.", "Each mass is that of one parabolic band with as many holes and the same conductivity or Seebeck coefficient. Those are of the holes alone, and count the undoped crystal's own among them.", "The values without an axis are for grains of all orientations side by side.", "While one sign of carrier conducts, the coefficient depends on how the relaxation time changes with energy, and not on its length. The second set of values has scattering in proportion to the density of states, which in doped crystals missed measurements by more, nearly always falling short, and sometimes had the wrong sign.", "Doping only moves the Fermi level in the static crystal's bands, which is crude at 10²¹ per cm³. Phonon drag and polarons are left out, and whether the crystal can be so doped or so heated isn't calculated.", "The remaining notes are on the crystal's structure and ground state.", "Without spin–orbit coupling, a narrow gap in r²SCAN+rVV10 of a compound of Sb, Te, Hg or Tl can be too wide as well as too narrow.", "With spin–orbit coupling a gap in r²SCAN+rVV10 is usually too narrow, so it needn't be nearer the real one than the gap without."], "caution": "Some of these results are doubtful; see the notes after them.", "values": {"net_doping_per_cm3": [1e+18, 1e+19, 1e+20, 1e+21], "seebeck_coefficient_microvolt_per_K": {"300 K": [469, 274, 101, 44], "600 K": [191, 363, 193, 78], "900 K": [-49, 187, 252, 106]}, "seebeck_coefficient_with_scattering_by_density_of_states_microvolt_per_K": {"300 K": [416, 226, 75, 36], "600 K": [null, 299, 132, 52], "900 K": [-114, 78, 176, 66]}, "seebeck_coefficient_by_axis_microvolt_per_K": {"a": {"300 K": [469, 274, 97, 40], "600 K": [311, 358, 180, 72], "900 K": [43, 244, 239, 100]}, "c": {"300 K": [464, 274, 150, 56], "600 K": [-203, 406, 276, 94], "900 K": [-230, 7, 312, 121]}}, "conductivity_over_relaxation_time_1e18_per_ohm_m_s": {"300 K": [0.094, 0.93, 8.0, 72], "600 K": [0.16, 0.81, 7.6, 71], "900 K": [1.1, 1.3, 7.4, 69]}, "conductivity_over_relaxation_time_by_axis_1e18_per_ohm_m_s": {"a": {"300 K": [0.13, 1.3, 11, 79], "600 K": [0.19, 1.1, 9.8, 77], "900 K": [1.1, 1.5, 9.1, 75]}, "c": {"300 K": [0.023, 0.22, 1.9, 60], "600 K": [0.11, 0.28, 3.0, 59], "900 K": [1.1, 0.92, 4.0, 57]}}, "undoped_seebeck_coefficient_microvolt_per_K": {"300 K": null, "600 K": -105, "900 K": -79}, "undoped_seebeck_coefficient_with_scattering_by_density_of_states_microvolt_per_K": {"300 K": null, "600 K": -200, "900 K": -134}, "undoped_seebeck_coefficient_by_axis_microvolt_per_K": {"a": {"300 K": 200, "600 K": 59, "900 K": 11}, "c": {"300 K": null, "600 K": -398, "900 K": -248}}, "undoped_conductivity_over_relaxation_time_1e18_per_ohm_m_s": {"300 K": 0.00084, "600 K": 0.15, "900 K": 1.1}, "undoped_conductivity_over_relaxation_time_by_axis_1e18_per_ohm_m_s": {"a": {"300 K": 0.0008, "600 K": 0.15, "900 K": 1.1}, "c": {"300 K": null, "600 K": 0.16, "900 K": 1.2}}, "undoped_carriers_of_each_sign_per_cm3": {"300 K": 3700000000000000.0, "600 K": 7.4e+17, "900 K": 6e+18}, "fermi_level_below_the_valence_band_top_eV": {"300 K": [-0.08, -0.01, 0.08, 0.32], "600 K": [-0.2, -0.09, 0.05, 0.31], "900 K": [-0.23, -0.17, 0.0, 0.3]}, "conductivity_mass_in_electron_masses": {"300 K": [0.3, 0.3, 0.35, 0.39], "600 K": [0.35, 0.35, 0.37, 0.4], "900 K": [0.38, 0.38, 0.39, 0.41]}, "seebeck_mass_in_electron_masses": {"300 K": [0.83, 0.83, 0.79, 1.5], "600 K": [0.9, 0.91, 0.97, 1.4], "900 K": [1.1, 1.1, 1.1, 1.3]}, "highest_power_factor_over_relaxation_time_1e10_W_per_m_K2_s": {"300 K": 17, "600 K": 48, "900 K": 81}, "doping_at_that_power_factor_per_cm3": {"300 K": 7e+20, "600 K": 7e+20, "900 K": 7e+20}, "seebeck_coefficient_at_that_power_factor_microvolt_per_K": {"300 K": 61, "600 K": 101, "900 K": 128}, "with_a_coefficient_of_at_least_100_microvolt_per_K": {"highest_power_factor_over_relaxation_time_1e10_W_per_m_K2_s": {"300 K": 9.5}, "doping_at_that_power_factor_per_cm3": {"300 K": 4e+19}, "seebeck_coefficient_at_that_power_factor_microvolt_per_K": {"300 K": 159}}, "gap_of_these_bands_eV": 0.44}, "structure": {"cell": {"a": 4.007, "c": 10.456}, "sites": [["Ge", "1a", 0, 0, 0], ["Ge", "1b", "1/3", "2/3", 0.323], ["Ge", "1c", "2/3", "1/3", 0.6801], ["Te", "1a", 0, 0, 0.4702], ["Se", "1b", "1/3", "2/3", 0.8038], ["Se", "1c", "2/3", "1/3", 0.1246]], "relaxed_in": "r²SCAN+rVV10", "starting_structure": "a calculated one from the Open Quantum Materials Database"}, "ground_state": {"method": "r²SCAN+rVV10", "program": "dft", "energy_above_hull_meV_per_atom": 55, "magnetic_order": "none"}, "notes_on_the_results": {"notes": ["The undoped crystal's own electrons and holes change the coefficient by 10 μV/K or more up to 10¹⁸ per cm³ at 600 K and up to 10¹⁹ at 900 K, and the second set's often at heavier doping and lower temperature too. Those values, of which some even have their sign reversed, hang on the gap, and on giving electrons and holes the same relaxation time. r²SCAN usually makes a gap too narrow. HSE06 gives these bands a gap of 0.55 eV.", "The bands have a gap of 0.44 eV, against a gap of 0.55 eV without spin–orbit coupling.", "Within 0.3 eV of their top, the valence bands have maxima at a point near k = (0, 0.07, 0.17) (6 valleys, in one spin–orbit branch), at a point near k = (0, 0.07, 0.14) (6 valleys, in one spin–orbit branch, 0.18 eV lower), at L (3 valleys, 0.19 eV lower) and at a point near k = (0.17, 0, 0.17) (6 valleys, in one spin–orbit branch, 0.20 eV lower). Here k is in the reciprocal axes of the conventional cell. Valleys with a barrier of under 15 meV between them count as one. Where the coupling parts the spins, a valley that is named for a point may lie beside it. Where two bands cross, the interpolation can make the crossing look like a valley.", "The sums count the calculated bands' states within 1.2 eV of the band edges, with BoltzTraP2's limit on the Fermi function's argument (fd._FD_XMAX) set to 60. For the second set, our script finds the mean squared velocity at each energy in bins of 0.005 meV, on up to eight randomly shifted k-meshes.", "BoltzTraP2 interpolated the bands from 1,776 k-points that symmetry leaves distinct, and misses further points near the edges by about 2 meV. The crystal's lattice planes lie up to 10.5 Å apart, so each k-point near a band edge was put on a line of 12 across the zone, at right angles to those planes. As a check, the sums were repeated with lines of half as many, and with a Fourier series that is smoother from one line to the next, each time with other random shifts. That changes the given tables of Seebeck coefficients and conductivities by 3% or less, with a coefficient's size taken as at least 86 μV/K and at most 500. Any that it changes by over 5%, or doesn't give, is null, as is an axis's coefficient wherever its conductivity is. So is any mass or power factor that rests on one, or itself changes by over 10%, or whose best doping isn't settled.", "The highest power factor is sought among the dopings of 10¹⁷ to 10²¹ per cm³ that give the coefficient the carriers' own sign, and leave the Fermi level within 0.5 eV of the gap. At 300 K its coefficient is under 100 μV/K in size, so the carriers' own conduction of heat would leave a poor thermoelectric."]}, "run_times": {"this_property": ["r²SCAN single point, 2 runs (6 atoms): 5 s (72 k-points) and 8 s (243 k-points) on 4 vCPUs.", "r²SCAN single point with band energies (6 atoms, 192 k-points, bands at 124 k-points): 11 s on 16 vCPUs (Intel Xeon).", "r²SCAN single point with band energies, 2 runs (6 atoms, 192 k-points): 6 s (bands at 15 k-points) and 14 s (bands at 39 k-points) on 4 vCPUs.", "r²SCAN+SOC single point with band energies, 4 runs (6 atoms, 144 k-points): from 11 s (bands at 31 k-points) to 34 s (bands at 254 k-points) on 16 vCPUs (AMD EPYC), summing to 99 s.", "r²SCAN+SOC single point with band energies, 5 runs (6 atoms, 144 k-points): from 3.9 min to 5.8 min (both of those: bands at 228 k-points) on 4 vCPUs (Intel Xeon), summing to 22 min.", "BoltzTraP2, band interpolation and Boltzmann transport, 3 runs (6 atoms, 12 bands): from 44 s to 75 s (both of those: 1,776 irreducible k-points) on 4 vCPUs (AMD EPYC), summing to 3.1 min.", "BoltzTraP2, band interpolation and search for valleys (6 atoms, 12 bands, 640 irreducible k-points): 22 s on 4 vCPUs (AMD EPYC).", "Together these used 2.2 vCPU-hours."]}}